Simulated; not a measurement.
{"property": "binding of a point defect to a dislocation", "host": "Ge", "host_structure": "diamond-cubic", "dislocation": "30° Shockley partial", "burgers_vector": "1/6⟨112⟩, 2.32 Å long", "line": "⟨110⟩", "glide_plane": "{111}", "form": "glide set, with its core atoms paired along the line", "defect": "interstitial B", "series": ["Interstitials at the 30° Shockley partial in Ge, by defect", "Interstitial B at the dislocations of Ge, by dislocation", "Interstitial B at the 30° Shockley partial in diamond-cubic elements, by host"], "definition": "The defect's energy in the perfect crystal less that at its best place found at the core, each over the same cell without it, so that a positive value means attraction. The defect is defined by the atoms added and removed, and may take any shape. The main value has the Fermi level at the middle of each method's own gap, and on each side the charge that HSE06 makes stable there, among those found. The cores' own bands keep their filling.", "cell": "A periodic cell of 576 atoms, 16.1 Å long along the line, has two straight dislocations of opposite sign, joined by a ribbon of intrinsic stacking fault. Each lies 19 Å from the nearest other, and the cell was strained to cancel its mean stress, except along the line. One dislocation takes the defect.", "method": "Plane-wave PAW DFT in our DFT code, at 0 K, with no vibrations or spin–orbit coupling. Every run has a cutoff of 330 eV (the middle of its fade, and below the program's default for many elements), with our DFT code's larger frozen core for Ge, and Gaussian smearing of 0.01 eV. r²SCAN relaxed the structures, at its own lattice. The values in HSE06 and a dielectric-dependent r²SCAN hybrid (5.6% exact exchange, which is 1/ε∞ in r²SCAN) are single points on those. Each supercell's energy follows our DFT code's search for lower electronic states, magnetic ones included. The reference is a perfect supercell of 576 atoms with the same length along the line. Forces are under 0.02 eV/Å, at the k-point (¼, ¼, ¼). Charged cells have Kumagai and Oba's correction, with r²SCAN's static permittivity (a mean of 17.7), and the two cells are aligned by the potential at the atoms farthest from the cores. A charge counts only where our own test finds its carriers bound to the defect, and not spread through the cell or along a core. A carrier that only a hybrid's own relaxation would trap is missed.", "search": "At the core the learned potential PET-MAD made 96 relaxations, from unlike hollows and other places and from random leaps. At each charge of the main search another learned potential relaxed 76 starts. In 176 more in all, the interstitial had changed places with a near atom. DFT relaxed 27 structures: the lowest of those, and at other charges its own lowest. The perfect crystal was searched likewise, with 24 in DFT.", "known_errors": "This kind of calculation missed its small check against measurements. In Si, r²SCAN binds neutral O 44% and neutral B 90% more strongly than measured, and neutral Au 53% more weakly, though measurements average over sites. A weaker check of sites, mostly against images of nitride alloys, passed with 9 of 10: in eight cases in GaN, AlN and diamond (four from one experiment) r²SCAN puts the solute on the observed side of the core, as its size alone would, and in GaN it picks the dislocation that gathers more Al, but not the one that gathers more Mg. Binding energies in other hosts, and the charge levels, are unchecked. In 15 repeats, a cell with 1.8 times the atoms changed r²SCAN's binding by 0.025 eV (3%) on average, and by up to 0.08 eV (20%) for a charged dopant in GaAs. In 5, a longer line changed it by 0.016 eV (1%) on average. In 29 random cases, two searches from different seeds, one twice as wide and neither with exchanges of atoms, gave main values within 0.05 eV in 25. For a vacancy and an interstitial in SiC they differed by 0.6 and 0.7 eV (19 and 66%). In 6 cases the energy at some charge differed by over 0.1 eV, so the other charges and the levels are less sure. On 67 bindings in 14 semiconductors, r²SCAN in VASP differed by 0.024 eV (2%) on average, and at most by 0.18 eV (43%), for Cu in InP. That leaves out five in which VASP ended in another spin state, and those in which it gave no value. In 58 tests of r²SCAN, PBEsol and RPBE on small cells, these settings gave forces within 0.5% of those at 600 eV with the default cores.", "doubts": ["Some of these results are doubtful; see the notes after them."], "charge": {"at_the_core": -1, "in_the_perfect_crystal": 1}, "binding_energy_eV": {"r²SCAN": 1.67, "HSE06": 1.79, "dielectric-dependent r²SCAN hybrid": 1.69}, "agreement": "All find attraction. They span 0.12 eV, or 7% of their mean size.", "by_charge": {"+3": {"r²SCAN at the core": "leaves holes in a band", "r²SCAN in the perfect crystal": "leaves holes in a band"}, "+2": {"r²SCAN at the core": "leaves holes in a band", "r²SCAN in the perfect crystal": "leaves holes in a band"}, "+1": {"r²SCAN at the core": "3 Ge at 1.93–2.02 Å, 0.0 μB, and metastable, as freeing carriers to a band gains 0.13 eV", "r²SCAN in the perfect crystal": "3 Ge at 1.92–2.03 Å, 0.0 μB"}, "0": {"r²SCAN at the core": "3 Ge at 1.95–2.02 Å, 1.0 μB, and metastable, as freeing carriers to a band gains 0.10 eV", "r²SCAN in the perfect crystal": "3 Ge at 1.95–2.02 Å, 1.0 μB"}, "−1": {"r²SCAN at the core": "4 Ge at 2.06–2.11 Å, 0.0 μB", "r²SCAN in the perfect crystal": "3 Ge at 1.99–2.02 Å, 0.0 μB", "binding_eV": {"r²SCAN": 1.97, "HSE06": 2.05}}, "−2": {"r²SCAN at the core": "leaves electrons in a band", "r²SCAN in the perfect crystal": "leaves electrons in a band"}, "−3": {"r²SCAN at the core": "leaves electrons in a band", "r²SCAN in the perfect crystal": "leaves electrons in a band"}}, "charge_levels": {"about": "Transitions between the charges that count, in eV above the perfect crystal's valence edge, so with no shallow, hydrogen-like ones. HSE06 has only the charges that r²SCAN makes stable, or nearly so, in or near its gap, at the core or in the crystal. The core's are given only within the window in which the clean core stays neutral, as judged by the clean array's bands and by opening a bond to trap two carriers.", "r²SCAN": {"crystal's_gap": 0.34, "in_the_perfect_crystal": {"+1/0": 0.26}, "window": [0.09, 0.23], "at_the_core": "none found", "binding_eV_with_the_Fermi_level_at_the_window's_ends": [1.51, 1.79]}, "HSE06": {"crystal's_gap": 0.77, "in_the_perfect_crystal": {"+1/0": 0.46, "0/−1": 0.57}, "window": [0.11, 0.61], "at_the_core": "none found", "binding_eV_with_the_Fermi_level_at_the_window's_ends": [1.24, 2.05]}}, "by_place": {"about": "r²SCAN's binding at each unlike place that it relaxed, with the charge +1 there and in the perfect crystal. It leaves out 2 where the defect didn't hold that charge or the other dislocation changed, which may be lower.", "columns": ["x from the core's middle (Å)", "y", "the clean site's volume (% over the crystal's)", "nearest atoms", "binding (eV)"], "rows": [[1.8, 0.5, 2.1, "3 Ge at 1.93–2.02 Å", 1.19], [0.4, 1.1, 1.6, "4 Ge at 2.11–2.37 Å", 1.08], [0.1, 1.0, 1.6, "4 Ge at 2.10–2.15 Å", 1.05], [-3.3, 3.4, -1.9, "4 Ge at 2.13–2.15 Å", 0.19]]}, "structures_in_r²SCAN": {"about": "Of the main states. Atoms are given in Å from the guest, with z along the line, and at the core y normal to {111}. The crystal's nearest neighbours are 2.46 Å apart. An interstitial's clean site is the six nearest atoms of the clean cell. A Löwdin charge depends on its basis, and suits only a comparison of the two places.", "clean_core": {"period_ang": 8.03, "in_8.03_ang_of_line": {"rings_of_3_4_5_or_7_atoms": {"5": 3}, "atoms_without_their_four_usual_neighbours": {}}, "shortest_and_longest_bonds_ang": {"Ge–Ge": [2.41, 2.57]}, "least_and_greatest_bond_angle_deg": [90, 126]}, "at_the_core": {"ang_from_the_core's_middle": 3.1, "side": "away from the extra half-plane (stretched)", "clean_site's_Voronoi_volume_percent_over_the_crystal's": 4.6, "electron's_potential_energy_at_the_clean_site_over_the_far_atoms'_eV": -0.06, "nearest_atoms": "4 Ge at 2.06–2.11 Å", "host_atoms_that_moved_over_0.3_bonds": 1, "Lowdin_charge_e": -0.65, "moment_added_to_the_cell_muB": 0.0, "charge_correction_eV": 0.04, "atoms": ["B 0.00 0.00 0.00", "Ge 1.74 0.23 1.09", "Ge -1.81 -0.96 0.35", "Ge -0.03 2.08 -0.24", "Ge 1.27 -0.95 -1.38", "Ge 0.26 -0.20 -3.57", "Ge -3.23 -0.29 -1.61", "Ge -0.99 2.93 1.92", "Ge 1.88 -1.32 2.92", "Ge 3.81 -0.25 -0.76", "Ge -3.12 -0.31 2.34", "Ge 2.13 3.14 -1.00", "Ge -1.29 3.10 -2.05", "Ge -1.89 -3.47 0.54", "Ge 1.53 -3.47 -1.26", "Ge -2.04 -1.10 -3.58"]}, "in_the_perfect_crystal": {"nearest_atoms": "3 Ge at 1.92–2.03 Å", "host_atoms_that_moved_over_0.3_bonds": 1, "Lowdin_charge_e": -0.41, "moment_added_to_the_cell_muB": 0.0, "charge_correction_eV": 0.04, "atoms": ["B 0.00 0.00 0.00", "Ge -1.57 1.11 0.00", "Ge 1.61 1.23 0.00", "Ge -0.62 -1.93 0.00", "Ge 2.71 0.56 -2.08", "Ge 2.71 0.56 2.08", "Ge 0.37 -2.74 2.08", "Ge 0.37 -2.74 -2.08", "Ge -2.27 1.60 -2.23", "Ge -2.27 1.60 2.23", "Ge 2.67 -1.89 -2.04", "Ge 2.67 -1.89 2.04", "Ge -3.08 -2.56 0.00", "Ge 1.38 3.75 0.00", "Ge -0.86 0.61 -4.01", "Ge -0.86 0.61 4.01"]}}, "notes_on_the_results": {"doubts": ["Our DFT code warned of gap_may_close in HSE06 and the dielectric-dependent r²SCAN hybrid."]}, "run_times": ["r²SCAN relaxation of the host alone in the dipole's cell, with a search for lower electronic states, in our DFT code (576 atoms): 397 s on 32 vCPUs (AMD EPYC).", "a search of a defect's sites and shapes, with the learned potential PET-MAD, 2 runs (576 atoms): 413 to 504 s each on 16 vCPUs (Intel Xeon).", "r²SCAN relaxation of the defect in the dipole's cell, with a search for lower electronic states, in our DFT code, 27 runs (577 atoms): 29 to 67 s each on one H100.", "relaxations with a learned potential, and not DFT, 20 runs (577 atoms): 6 to 23 s each on one shared H100.", "r²SCAN relaxation of the host after the guest has left, in the dipole's cell, with a search for lower electronic states, in our DFT code, 4 runs (576 atoms): 29 to 37 s each on one H100.", "HSE06 single point of the defect in the dipole's cell, with a search for lower electronic states, in our DFT code, 3 runs (577 atoms): 51 to 55 s each on one H100.", "HSE06 single point of the host alone in the dipole's cell, with a search for lower electronic states, in our DFT code (576 atoms): 48 s on one H200.", "r²SCAN relaxation of carriers that the clean core traps, in the dipole's cell, with a search for lower electronic states, in our DFT code, 2 runs (576 atoms): 408 to 462 s each on 32 vCPUs (AMD EPYC).", "dielectric-dependent r²SCAN hybrid single point of the defect in the dipole's cell, with a search for lower electronic states, in our DFT code (577 atoms): 65 s on one H100.", "dielectric-dependent r²SCAN hybrid single point of the host alone in the dipole's cell, with a search for lower electronic states, in our DFT code (576 atoms): 66 s on one H200.", "r²SCAN relaxation of the host alone in the perfect supercell, with a search for lower electronic states, in our DFT code (576 atoms): 359 s on 32 vCPUs (AMD EPYC).", "r²SCAN relaxation of the defect in the perfect supercell, with a search for lower electronic states, in our DFT code, 24 runs (577 atoms): 28 to 231 s each on one H100.", "HSE06 single point of the defect in the perfect supercell, with a search for lower electronic states, in our DFT code, 3 runs (577 atoms): 50 to 56 s each on one H100.", "HSE06 single point of the host alone in the perfect supercell, with a search for lower electronic states, in our DFT code (576 atoms): 46 s on one H200.", "dielectric-dependent r²SCAN hybrid single point of the defect in the perfect supercell, with a search for lower electronic states, in our DFT code (577 atoms): 65 s on one H100.", "dielectric-dependent r²SCAN hybrid single point of the host alone in the perfect supercell, with a search for lower electronic states, in our DFT code (576 atoms): 62 s on one H200."]}